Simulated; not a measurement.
{"formula": "K4P2S6·4H2O", "space_group": "P2_1/c", "property": "electric field gradients and quadrupole couplings", "method": {"name": "r²SCAN", "program": "dft", "known_error": "In our tests on 74 crystals, 83 quadrupole couplings of various elements lay typically 10% from the measured ones, and within 25% four times in five, though small ones can be far off."}, "notes": ["The gradients are for atoms at rest. Vzz is the tensor's principal value of largest size. A coupling is the size of eQVzz/h, for the isotope's tabulated quadrupole moment Q (Stone, IAEA, INDC(NDS)-0833, 2021). A site's number counts its element's sites in the structure's order.", "Our tests had no ²H. Where water or a CH₃, NH₃ or NH₄ group turns, a measured coupling is an average, and can be far smaller.", "The remaining notes are on the crystal's structure and ground state.", "The gap in r²SCAN is typically 20 to 30% too narrow, by our tests."], "caution": "Some of these results are doubtful; see the notes after them.", "structure": {"cell": {"a": 7.919, "b": 11.332, "c": 11.64, "beta": 129.11}, "sites": [["K", "4e", -0.0002, 0.2255, 0.4003], ["K", "4e", 0.4806, 0.6514, 0.5303], ["H", "4e", 0.087, 0.004, 0.9153], ["H", "4e", 0.1351, 0.0128, 0.71], ["H", "4e", 0.2312, 0.0536, 0.0765], ["H", "4e", 0.3289, 0.5132, 0.2129], ["P", "4e", 0.3583, 0.5348, 0.8865], ["O", "4e", 0.2165, 0.0517, 0.9865], ["O", "4e", 0.2669, 0.5359, 0.26], ["S", "4e", 0.1603, 0.6236, 0.9109], ["S", "4e", 0.2108, 0.1105, 0.2563], ["S", "4e", 0.4869, 0.6445, 0.8225]], "relaxed_in": "r²SCAN", "starting_structure": "a calculated one from the Materials Project"}, "values": {"sites": {"K1": {"Vzz_1e21_V_per_m2": -1.54, "asymmetry": 0.76, "Vzz_axis": "at 15° to its shortest bond (to O)", "isotope": "39K", "quadrupole_coupling_size_MHz": 2.25, "highest_NQR_line_MHz": 1.23}, "K2": {"Vzz_1e21_V_per_m2": 1.13, "asymmetry": 0.93, "Vzz_axis": "at 61° to its shortest bond (to O)", "isotope": "39K", "quadrupole_coupling_size_MHz": 1.65, "highest_NQR_line_MHz": 0.935}, "H1": {"Vzz_1e21_V_per_m2": 3.6, "asymmetry": 0.11, "isotope": "2H", "quadrupole_coupling_size_MHz": 0.249, "highest_NQR_line_MHz": 0.193}, "H2": {"Vzz_1e21_V_per_m2": 3.44, "asymmetry": 0.12, "isotope": "2H", "quadrupole_coupling_size_MHz": 0.238, "highest_NQR_line_MHz": 0.185}, "H3": {"Vzz_1e21_V_per_m2": 3.64, "asymmetry": 0.11, "isotope": "2H", "quadrupole_coupling_size_MHz": 0.251, "highest_NQR_line_MHz": 0.196}, "H4": {"Vzz_1e21_V_per_m2": 3.88, "asymmetry": 0.11, "isotope": "2H", "quadrupole_coupling_size_MHz": 0.268, "highest_NQR_line_MHz": 0.209}, "P": {"Vzz_1e21_V_per_m2": -0.57, "asymmetry": 0.77}, "O1": {"Vzz_1e21_V_per_m2": -13.8, "asymmetry": 0.85, "isotope": "17O", "quadrupole_coupling_size_MHz": 8.52, "highest_NQR_line_MHz": 2.31}, "O2": {"Vzz_1e21_V_per_m2": -14.2, "asymmetry": 0.82, "isotope": "17O", "quadrupole_coupling_size_MHz": 8.79, "highest_NQR_line_MHz": 2.39}, "S1": {"Vzz_1e21_V_per_m2": 19.0, "asymmetry": 0.08, "isotope": "33S", "quadrupole_coupling_size_MHz": 31.9, "highest_NQR_line_MHz": 16.0}, "S2": {"Vzz_1e21_V_per_m2": 18.8, "asymmetry": 0.2, "isotope": "33S", "quadrupole_coupling_size_MHz": 31.6, "highest_NQR_line_MHz": 15.9}, "S3": {"Vzz_1e21_V_per_m2": 19.0, "asymmetry": 0.12, "isotope": "33S", "quadrupole_coupling_size_MHz": 31.9, "highest_NQR_line_MHz": 16.0}}}, "ground_state": {"method": "r²SCAN", "program": "dft", "energy_above_hull_meV_per_atom": 7, "magnetic_order": "none"}, "notes_on_the_results": {"notes": ["Where the asymmetry is near 1, Vzz's sign and axis say little."]}, "run_times": {"this_property": ["r²SCAN single point with electric field gradients (48 atoms, 48 k-points): 15 s on 16 vCPUs (AMD EPYC)."]}}